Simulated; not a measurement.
{"formula": "LaSiF7", "space_group": "P2_1/c", "property": "relaxed structure and formation energy", "method": {"name": "r²SCAN", "program": "dft", "known_error": "On oxides and halides in our tests, it missed measured formation enthalpies by 0.07 eV per atom and volumes by 1% on average. Its competing phases and elements may have used any of our builds. Put on one zero, their energies agreed within 0.13 meV per atom in nine of ten, but about one magnetic run in fifty ended in another state."}, "notes": ["The hull is built from a list of measured and predicted phases of these elements, in the same method. Most of those were relaxed by a learned potential and then loosely by DFT, which in a few left the potential's cell as it was.", "A label such as F1 counts that element's sites, in the structure's order.", "The formation energy is relative to double hcp La, diamond Si and F₂ molecules.", "The gap of a halide in r²SCAN is typically 25 to 35% too narrow, by our tests."], "caution": "Some of these results are doubtful; see the notes after them.", "values": {"formation_energy_eV_per_atom": -3.906, "energy_above_hull_meV_per_atom": 0, "cohesive_energy_eV_per_atom": 5.55, "band_gap_eV": 7.1, "gap_is_direct": true, "least_direct_gap_eV": 7.1, "density_g_per_cm3": 4.08, "volume_Å3_per_atom": 13.56, "magnetic_order": "none", "dimensions_of_bonding": 3, "is_polar": false, "nearest_neighbours_Å": {"Si–F": 1.69, "La–F": 2.34}, "neighbours": {"La": "8 F at 2.34 to 2.48 Å [1 more F at 3.16 Å]", "Si": "6 F (5 at 1.69 and 1 at 1.70 Å) [SiF₆ octahedron]", "F1, F3, F4, F5, F6 and F7": "1 Si at 1.69 to 1.70 Å and 1 La at 2.42 to 2.48 Å", "F2": "2 La at 2.34 and 2.40 Å (123° apart)"}, "shortest_distances_of_other_pairs_Å": {"La–Si": 3.99}, "lowest_mixture_of_other_formulas": [{"formula": "SiF4", "space_group": "I-43m", "share_of_atoms": 0.556, "formation_energy_eV_per_atom": -3.381, "structure_is_from": "the Materials Project"}, {"formula": "LaF3", "space_group": "P-3c1", "share_of_atoms": 0.444, "formation_energy_eV_per_atom": -4.508, "structure_is_from": "the Materials Project"}], "energy_above_that_mixture_meV_per_atom": -25}, "structure": {"cell": {"a": 9.026, "b": 5.117, "c": 12.218, "beta": 120.07}, "sites": [["La", "4e", 0.1877, 0.2404, 0.2586], ["Si", "4e", 0.2824, 0.745, 0.0425], ["F", "4e", 0.0653, 0.7391, 0.9554], ["F", "4e", 0.052, 0.6788, 0.7208], ["F", "4e", 0.274, 0.5483, 0.1507], ["F", "4e", 0.274, 0.007, 0.1229], ["F", "4e", 0.2902, 0.0193, 0.4625], ["F", "4e", 0.2918, 0.5575, 0.4355], ["F", "4e", 0.5019, 0.2431, 0.3698]], "relaxed_in": "r²SCAN", "before_relaxation": {"source": "a guess, made by putting other elements into a known structure and scaling its cell", "space_group": "P2_1/c", "cell": {"a": 8.792, "b": 5.408, "c": 11.824, "beta": 118.25}, "sites": [["La", "4e", 0.1886, 0.2404, 0.2645], ["Si", "4e", 0.2737, 0.7449, 0.0428], ["F", "4e", 0.0334, 0.7381, 0.9479], ["F", "4e", 0.0379, 0.6033, 0.7311], ["F", "4e", 0.2585, 0.5535, 0.1688], ["F", "4e", 0.2694, 0.0249, 0.1333], ["F", "4e", 0.2841, 0.0428, 0.4586], ["F", "4e", 0.2879, 0.5563, 0.4192], ["F", "4e", 0.4865, 0.2344, 0.3617]]}}, "notes_on_the_results": {"notes": ["DFT reaches this structure both by itself and after a learned potential has taken the relaxation's first steps. No distortion of lower symmetry was looked for, except any that an order of spins or orbitals brings, so the crystal may be unstable against one.", "The crystal's relaxation moved far from the starting structure.", "Through its 8 F, La shares corners with 2 La and 6 Si. Through its 6 F, Si shares corners with 6 La.", "Another structure of this formula, one built by analogy with a form of EuSnF₇, in space group P2_1/m, lies 1 meV per atom above the crystal, which counts as a tie, and has nearly the same volume.", "No moments survive from a start with parallel spins.", "The band gap is direct, at Γ."]}, "run_times": {"relaxation_and_ground_state": ["The learned potential PET-MAD, first guess at the structure, which DFT may not use (36 atoms): 20 s on 4 vCPUs (AMD EPYC).", "r²SCAN single point, 3 runs (36 atoms): from 9 s (24 k-points, spin-polarised) to 12 s (80 k-points) on 16 vCPUs (AMD EPYC), summing to 31 s.", "r²SCAN relaxation, 2 runs (36 atoms, 7 steps): 10 s (12 k-points) and 14 s (24 k-points) on 16 vCPUs (AMD EPYC).", "r²SCAN single point with band energies, 2 runs (36 atoms, 24 k-points): 15 s (bands at 23 k-points) and 16 s (bands at 73 k-points) on 16 vCPUs (AMD EPYC).", "Together these used 24 vCPU-minutes."]}}